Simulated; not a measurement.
{"formula": "ScAuGa", "space_group": "Pnma", "property": "Bader charges", "method": {"name": "r²SCAN, with Bader's analysis of the density", "program": "our DFT code", "known_error": "In our tests on over 100 crystals, our DFT code's and VASP's mean charges of an element differed by 0.01 e in the median, and by about 0.3 e at most, in perchlorates, where our DFT code's match a calculation with all the electrons."}, "notes": ["A Bader charge is not an oxidation state: in a salt it's usually smaller, and in an alloy it also counts how the atoms share the space.", "Our own script averages the atoms' charges, and gives any maximum of the density on a bond between two like atoms of a non-metal or metalloid to those atoms.", "Electrons between the atoms, as in an electride, count as an atom's unless the density has a maximum there.", "The values leave out spin–orbit coupling."], "values": {"mean_charges_e": {"Sc": 1.64, "Au": -1.65, "Ga": 0.01}, "mean_basin_volumes_Å3": {"Sc": 11.5, "Au": 26.8, "Ga": 16.6}}, "structure": {"cell": {"a": 6.666, "b": 4.358, "c": 7.557}, "sites": [["Sc", "4c", 0.0021, 0.25, 0.2178], ["Au", "4c", 0.283, 0.25, 0.9161], ["Ga", "4c", 0.2033, 0.25, 0.5865]], "relaxed_in": "r²SCAN", "starting_structure": "a calculated one from the Alexandria database"}, "ground_state": {"method": "r²SCAN", "program": "our DFT code", "energy_above_hull_meV_per_atom": 0, "magnetic_order": "none"}, "run_times": {"this_property": ["Our DFT code, r²SCAN single point with Bader charges (12 atoms, 400 k-points): 66 s on 4 vCPUs (Intel Xeon)."]}}